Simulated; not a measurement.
{"formula": "La6Ir2Pt", "space_group": "P-31m", "property": "relaxed structure and formation energy", "method": {"name": "r²SCAN", "program": "our DFT code", "known_error": "On alloys and other crystals with few anions or none in our tests, it missed measured formation enthalpies by 0.05 eV per atom and volumes by 1.5% on average. Its competing phases and elements may have used any of our builds. Put on one zero, their energies agreed within 0.13 meV per atom in nine of ten, but about one magnetic run in fifty ended in another state."}, "notes": ["A learned potential took the relaxation's first steps, and DFT finished it. No distortion of lower symmetry was looked for, except any that an order of spins or orbitals brings, so the crystal may be unstable against one.", "The values with spin–orbit coupling rest on a further run, with no atom moved. All the others leave it out. In our tests on six compounds, our DFT code and VASP differed by 0.01 eV per atom on average in the coupling's effect on the formation energy.", "The hull is built from a list of measured and predicted phases of these elements, in the same method. Most of those were relaxed by a learned potential and then loosely by DFT, which in a few left the potential's cell as it was.", "In our tests the cohesive energies of 22 transition metals missed by 0.4 eV per atom on average, and a compound carries its elements' errors in proportion.", "The states at the Fermi level are averaged over about 0.1 eV.", "The formation energy is relative to double hcp La, fcc Ir and fcc Pt.", "Our list of phases has no other structure of this formula, so none was compared."], "values": {"formation_energy_eV_per_atom": -0.728, "energy_above_hull_meV_per_atom": 34, "cohesive_energy_eV_per_atom": 5.56, "band_gap_eV": 0.0, "states_at_fermi_level_per_eV_per_atom": 0.76, "unenhanced_sommerfeld_coefficient_mJ_per_K2_per_mol_of_atoms": 1.79, "density_g_per_cm3": 7.7, "volume_Å3_per_atom": 33.87, "magnetic_order": "none", "formation_energy_with_spin_orbit_eV_per_atom": -0.701, "band_gap_with_spin_orbit_eV": 0.0, "states_at_fermi_level_with_spin_orbit_per_eV_per_atom": 0.8, "dimensions_of_bonding": 3, "is_polar": false, "nearest_neighbours_Å": {"La–Ir": 2.88, "La–Pt": 3.0}, "neighbours": {"La": "2 Ir at 2.88 Å, 1 Pt at 3.00 Å and 3 La (2 at 3.99 and 1 at 4.00 Å)", "Ir": "6 La at 2.88 Å [octahedron]", "Pt": "6 La at 3.00 Å [octahedron]"}, "lowest_mixture_of_other_formulas": [{"formula": "La7Ir3", "space_group": "P6_3mc", "share_of_atoms": 0.741, "formation_energy_eV_per_atom": -0.635, "structure_is_from": "the Materials Project"}, {"formula": "La4Pt3", "space_group": "R-3c", "share_of_atoms": 0.259, "formation_energy_eV_per_atom": -1.126, "structure_is_from": "Alexandria"}], "energy_above_that_mixture_meV_per_atom": 34}, "structure": {"cell": {"a": 7.18, "c": 6.828}, "sites": [["La", "6k", 0.3329, 0, 0.2339], ["Ir", "2c", "1/3", "2/3", 0], ["Pt", "1b", 0, 0, 0.5]], "relaxed_in": "r²SCAN", "before_relaxation": {"source": "a calculated one from the Alexandria database", "space_group": "P-31m", "cell": {"a": 7.192, "c": 6.808}, "sites": [["La", "6k", 0.3331, 0, 0.2353], ["Ir", "2c", "1/3", "2/3", 0], ["Pt", "1b", 0, 0, 0.5]]}}, "notes_on_the_results": {"notes": ["The relaxed crystal is itself among the listed phases, one from Alexandria.", "No lower state came from starting with parallel or opposed spins."]}, "run_times": {"relaxation_and_ground_state": ["The learned potential PET-MAD, first guess at the structure, which DFT may not use (9 atoms): 12 s on 4 vCPUs (AMD EPYC).", "Our DFT code, r²SCAN single point, 12 runs (9 atoms): from 10 s (150 k-points, light settings) to 58 s (5×5×5 k-mesh, spin-polarised, light settings) on 4 vCPUs, summing to 5.7 min.", "Our DFT code, r²SCAN single point, 5 runs (spin-polarised, light settings): from 13 s (9 atoms, 5×5×5 k-mesh) to 23 s (18 atoms, 75 k-points) on 16 vCPUs (AMD EPYC), summing to 81 s.", "Our DFT code, r²SCAN relaxation (9 atoms, 150 k-points, 6 steps): 12 s on 16 vCPUs (AMD EPYC).", "Our DFT code, r²SCAN single point with band energies (9 atoms, 150 k-points, bands at 114 k-points): 13 s on 16 vCPUs (AMD EPYC).", "Our DFT code, r²SCAN single point with density of states (9 atoms, 80 k-points, 640-point k-mesh for the density of states): 13 s on 16 vCPUs (AMD EPYC).", "Our DFT code, r²SCAN+SOC single point with density of states (9 atoms, 80 k-points, 640-point k-mesh for the density of states): 35 s on 16 vCPUs (AMD EPYC).", "Together these used 65 vCPU-minutes."]}}